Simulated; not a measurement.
{"formula": "U4FeGa12", "space_group": "Im-3m", "property": "Raman spectrum", "method": {"name": "harmonic modes at Γ, from force constants by displacements in r²SCAN", "program": "The DFT code, with our own scripts for the modes and their symmetries", "known_error": "In our tests on 8 metals, half of 23 measured Raman lines were met within 2.1%, but three were 13 to 15% off."}, "notes": ["The lines' areas aren't calculated.", "The magnetic order has less symmetry than the atoms, and the modes are averaged over its domains, so any splitting that it causes is left out.", "Scattering by magnons is left out.", "The k-points can move a metal's low modes far: in our tests a denser mesh raised one by half in one metal, and made a large imaginary one real in another.", "The vibrations are calculated without spin–orbit coupling, which can shift them with such heavy atoms.", "The remaining notes are on the crystal's structure and ground state.", "A partly filled 5f shell has several states in r²SCAN, and a calculation can end in one that is up to 0.1 eV per atom above the lowest, with another gap and another ranking of the magnetic orders. In our tests, r²SCAN's volumes for metals with moments on uranium ran from 4% too small to 7% too large.", "DFT can miss strong correlation in the 5f bands of uranium, so the real states at the Fermi level may be quite different.", "r²SCAN can give a metal moments that are too large, or that the real one lacks, and can choose the wrong order."], "caution": "Some of these results are doubtful; see the notes after them.", "structure": {"cell": {"a": 8.577}, "sites": [["U", "8c", 0.25, 0.25, 0.25], ["Fe", "2a", 0, 0, 0], ["Ga", "12d", 0.25, 0, 0.5], ["Ga", "12e", 0.2854, 0, 0]], "relaxed_in": "r²SCAN", "starting_structure": "a calculated one from the Materials Project"}, "values": {"lines_allowed_by_symmetry": 5, "strongest_line_cm-1": null, "strongest_line_percent_of_area": null, "strongest_line_efficiency_1e-9_per_cm_per_sr": null, "total_efficiency_1e-9_per_cm_per_sr": null, "lines": [{"frequency_cm-1": 106, "symmetry": "Eg", "kinetic_energy_and_motion": "Ga 100%"}, {"frequency_cm-1": 139, "symmetry": "T2g", "kinetic_energy_and_motion": "Ga 100%"}, {"frequency_cm-1": 163, "symmetry": "T2g", "kinetic_energy_and_motion": "Ga 100%"}, {"frequency_cm-1": 165, "symmetry": "A1g", "kinetic_energy_and_motion": "Ga 100%"}, {"frequency_cm-1": 176, "symmetry": "Eg", "kinetic_energy_and_motion": "Ga 100%"}], "optical_modes_by_where_symmetry_allows_them": {"Raman": "A1g + 2Eg + 2T2g", "infrared": "6T1u", "neither Raman nor infrared": "A2g + A2u + Eu + 2T1g + 3T2u"}}, "ground_state": {"method": "r²SCAN", "program": "dft", "energy_above_hull_meV_per_atom": 0, "magnetic_order": "antiferromagnetic"}, "notes_on_the_results": {"notes": ["In r²SCAN the crystal has no gap, so any laser would be in resonance.", "A separate calculation of its harmonic spectrum, by frozen waves, found no imaginary mode at its own wavevectors.", "The remaining notes are on the crystal's structure and ground state.", "The ground state's moments on uranium are the spins alone, without the orbital moments that spin–orbit coupling brings. The real moments on uranium, and their order, may be quite different, and in many such metals they vanish."]}, "run_times": {"this_property": ["r²SCAN finite-difference Γ-point phonons with their ground state (34 atoms, 128 k-points, spin-polarised): 2.5 h on 16 vCPUs (Intel Xeon)."]}}